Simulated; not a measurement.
{"formula": "Hf2Pd2AlSb", "space_group": "I-42d", "property": "Mössbauer parameters", "of": {"nucleus": "121Sb"}, "method": {"name": "r²SCAN", "program": "dft", "known_error": "In our tests its isomer shifts missed 16 measured ones by 0.5 mm/s on average, and its quadrupole couplings missed 83 measured ones of various elements, three of them Sb's, by 10% in the median."}, "notes": ["The parameters are for atoms at rest. Velocities are for the γ ray of 37.13 keV. The coupling is eQVzz, for the ground level's tabulated quadrupole moment Q of −543 mb (Stone, IAEA, INDC(NDS)-0833, 2021).", "The isomer shift is against InSb, from the density at the nucleus by a straight line that is fitted to the measured shifts of 16 sites. In our tests that line put InSb itself at +0.47 mm/s, and not at zero. How well it ranks similar crystals hasn't been tested.", "Spin–orbit coupling is left out, which can move the gradients at and beside Hf and Sb. In our tests it moved some heavy elements' by next to nothing, and Bi's in Bi₂Se₃ by over half.", "The remaining notes are on the crystal's structure and ground state.", "In an intermetallic compound, boride, carbide or silicide of a transition metal, the gap in r²SCAN can be too wide as well as too narrow."], "values": {"sites": {"Sb": {"isomer_shift_mm_per_s": 2.26, "quadrupole_coupling_mm_per_s": -0.82, "Vzz_1e21_V_per_m2": 1.87, "asymmetry": 0, "Vzz_axis": "along c"}}}, "structure": {"cell": {"a": 6.245, "c": 12.492}, "sites": [["Hf", "8c", 0, 0, 0.2449], ["Pd", "8d", 0.2425, 0.25, 0.125], ["Al", "4a", 0, 0, 0], ["Sb", "4b", 0, 0, 0.5]], "relaxed_in": "r²SCAN", "starting_structure": "a calculated one from the Open Quantum Materials Database"}, "ground_state": {"method": "r²SCAN", "program": "dft", "energy_above_hull_meV_per_atom": 0, "magnetic_order": "none"}, "notes_on_the_results": {"notes": ["By Löwdin's projections, Sb's valence shell holds 1.50 s and 3.74 p electrons, of which the p orbital along the axis of Vzz holds 1.24 electrons, and the two across it 1.25 each on average. These counts move charge from anions to cations, so they compare only between sites with like neighbours, and to about 0.03 electron. In our tests an imbalance of under 0.2 electron followed the gradient poorly. In a few test crystals an s electron was worth about −19 mm/s of shift, and a p electron +1."]}, "run_times": {"this_property": ["r²SCAN single point with electric field gradients (12 atoms, 147 k-points): 25 s on 4 vCPUs (AMD EPYC).", "r²SCAN single point (12 atoms, 147 k-points): 30 s on 4 vCPUs (AMD EPYC).", "Together these used 3.7 vCPU-minutes."]}}